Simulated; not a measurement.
{"material": "amorphous SiO₂/largely crystalline HfO₂ with an oxide layer of 75% Sc and 25% Zr", "family": "dipole layers between amorphous silica and largely crystalline hafnia", "design": {"dopant": "Sc", "codopant": "Zr", "share": 25}, "added_cations_1e14_per_cm2": {"Sc": 5.44, "Zr": 1.81}, "method": "Learned potentials made this structure. NEP89 quenched the two films, and PET-MAD relaxed them, and then, with every mass set to 25 u, melted the middle of the stack at 5000 K, held it at 3200 K for 4.5 ps, cooled it to 1400 K in 9 ps and then to 100 K, and relaxed it. r²SCAN at 500 eV (PAW, Γ point, dipole correction) then relaxed it for up to 12 steps, towards 0.12 eV/Å. Atoms tagged 0 stayed where the potentials put them, and those tagged 2 moved as one body. The undoped stacks' and crystalline oxides' values were calculated beforehand in the DFT code, with the same PAW files. A threshold shift is the vacuum step of a blank, which is the same stack with a layer of HfO₂, less this stack's.", "check_against_measurements": "This method missed its check: for six elements, differences between mean shifts were 0.32 V off, where 0.25 was allowed and predicting no change gives 0.44. That supports a large change's direction, and not its size. The other quantities are unchecked. Measured with Sc alone, in other stacks: −0.05 V for a whole film of its oxide, with fixed charge taken out (Adachi et al., ECS Transactions 11(4), 157, 2007). No measured shift was compared for Zr.", "limits": "There is no silicon channel, gate metal or fixed charge, and the layer was put at the interface by hand. The potentials have no explicit long-range electrostatics. PET-MAD's energies favour large dipoles more than r²SCAN's do, so it probably exaggerates differences between layers. The slab's free faces can set its gap. The melt's height is fixed by an assumed volume for each oxide, which the added thickness mostly repeats.", "note": "This is one small glass. Its step scatters from glass to glass by 0.6 to 1.2 V, depending on the layer, so only the mean of many is a prediction. A state's shares are as the DFT code divides it among the atoms, and another division would give other shares.", "zero_of_the_shifts": "The blank only adds HfO₂ to HfO₂, which should shift nothing, yet its vacuum step lies 0.26 ± 0.05 V from that of the stack with no layer, for an unknown cause. So the zero of these shifts is unsure by about that much, and those from the blank were mostly more negative than the measured ones. This layer's mean shift is negative from the blank and positive from the stack with no layer, so the calculation doesn't show which way it moves a threshold.", "threshold_shift_of_all_cells_V": {"mean": -0.124, "standard_error": 0.065, "cells": 127, "mean_from_the_stack_with_no_layer": 0.14}, "r2SCAN": {"vacuum_step_hafnia_less_silica_eV": -0.644, "slab_gap_eV": 3.758, "highest_filled_state_shares": {"O": 0.95, "Si": 0.0, "Hf": 0.05, "Sc": 0.0, "Zr": 0.0}, "lowest_empty_state_shares": {"O": 0.27, "Si": 0.03, "Hf": 0.06, "Sc": 0.64, "Zr": 0.01}, "threshold_shift_V": -0.372, "largest_force_left_eV_per_angstrom": 1.407, "dopants": {"Sc": {"effective_coordination_number": 4.78, "oxygen_bond_angstrom": 2.072, "share_of_its_oxygens_on_Si": 0.38, "share_of_its_oxygens_on_Hf": 0.79}, "Zr": {"effective_coordination_number": 5.3, "oxygen_bond_angstrom": 2.071, "share_of_its_oxygens_on_Si": 0.22, "share_of_its_oxygens_on_Hf": 0.44}}, "Si_O_Si_bridges": 40, "oxygens_on_one_Si": 16, "O_O_bonds": 0}, "structure_from_the_learned_potentials": {"cell_angstrom": [10.5, 10.5, 29.0], "elements": "O Si O O O Si Si Si Si O O Si O O O O Si O O O O O O Si O Si O O O O O Si O O O O Si O O Si O O Si O Si Si O O O Si Si Si Si O Si Si O Si O O O Si Si O O O O O O O O O O Hf O O O Hf Hf Hf O O O Hf O O O O Hf Hf Hf Hf O Hf Hf O O O O O Hf Hf O O O Hf Hf Hf O O O O O O O Hf O O O O O O O Hf O O Hf Hf Hf O O Hf O O O O Hf O O O O O O Hf O O O O Sc O Sc Sc O Sc Sc O Sc O O O O O O Zr Zr", "tags": "100111011111110000011000110101110111101010111000010100011101000001110001222211122121211111112122112221212221222211121112211212122111221122112212111111111111111111111", "positions_angstrom": [[5.113, 10.012, 12.292], [4.524, 10.298, 5.96], [1.972, 4.996, 6.506], [3.427, 10.284, 10.206], [2.887, 6.751, 12.134], [3.46, 2.868, 11.538], [3.104, 3.962, 7.077], [8.781, 9.385, 14.301], [6.728, 10.249, 12.09], [0.758, 7.828, 10.812], [8.715, 7.798, 14.039], [1.378, 9.155, 13.891], [1.904, 3.303, 11.192], [7.733, 4.233, 10.997], [4.598, 0.019, 7.598], [3.506, 0.895, 5.297], [0.924, 6.164, 6.972], [7.426, 4.479, 6.354], [9.435, 8.549, 8.67], [8.588, 10.093, 15.781], [7.033, 1.282, 11.73], [1.912, 10.171, 6.902], [0.801, 6.593, 8.541], [9.848, 1.529, 6.305], [10.352, 9.92, 14.013], [1.17, 2.784, 15.164], [3.828, 8.836, 5.736], [1.557, 3.433, 13.722], [4.62, 3.964, 6.41], [8.652, 6.679, 19.491], [4.744, 5.346, 10.603], [10.306, 7.398, 9.539], [3.237, 8.404, 8.255], [7.567, 5.38, 14.703], [5.774, 7.315, 11.947], [9.846, 3.126, 12.356], [3.599, 10.396, 11.838], [7.57, 10.186, 7.554], [10.055, 2.644, 15.318], [2.565, 8.672, 6.781], [2.449, 9.669, 12.763], [9.697, 3.078, 6.711], [8.836, 6.455, 14.985], [7.33, 9.097, 11.109], [6.336, 7.891, 10.535], [2.15, 1.126, 6.18], [9.974, 0.565, 7.618], [9.91, 5.659, 6.588], [6.497, 2.114, 6.941], [4.662, 4.287, 9.452], [7.138, 0.727, 6.37], [0.846, 3.839, 12.291], [8.919, 4.444, 7.06], [8.658, 4.427, 8.678], [4.135, 9.626, 8.883], [8.064, 5.39, 9.924], [5.373, 8.752, 9.535], [1.295, 6.911, 12.066], [6.092, 4.233, 8.556], [0.928, 7.676, 13.456], [2.488, 2.455, 7.076], [8.942, 10.105, 8.436], [6.124, 3.7, 7.012], [1.508, 7.546, 6.298], [8.492, 1.073, 5.525], [6.986, 6.634, 9.706], [8.788, 0.592, 9.749], [9.341, 6.336, 10.258], [3.309, 4.565, 8.542], [6.03, 0.002, 5.424], [0.724, 1.404, 5.448], [4.359, 2.843, 10.188], [3.566, 2.793, 21.885], [5.316, 3.909, 22.166], [0.069, 5.319, 21.684], [5.309, 5.28, 23.635], [1.752, 4.19, 20.03], [6.948, 5.524, 19.505], [8.951, 8.117, 18.15], [7.068, 1.326, 23.276], [7.066, 0.07, 21.694], [4.659, 1.385, 15.057], [1.815, 0.03, 23.648], [3.614, 5.6, 19.622], [7.063, 8.043, 21.876], [5.218, 9.439, 19.952], [1.755, 9.449, 20.031], [8.726, 7.1, 16.441], [0.048, 5.52, 19.58], [3.561, 0.387, 19.574], [1.837, 8.064, 18.53], [1.845, 3.034, 18.293], [3.554, 5.32, 21.684], [4.562, 5.887, 12.507], [8.819, 3.908, 22.169], [8.812, 5.283, 23.636], [1.813, 1.495, 19.719], [4.094, 3.802, 12.714], [8.821, 0.03, 23.646], [5.316, 0.031, 23.649], [5.313, 9.161, 22.176], [5.225, 8.204, 18.246], [3.563, 0.069, 21.692], [5.274, 3.546, 16.296], [0.068, 2.793, 21.887], [3.559, 6.571, 23.27], [1.816, 3.91, 22.172], [0.034, 0.332, 19.558], [0.068, 0.071, 21.688], [0.062, 8.045, 21.88], [5.32, 2.473, 23.695], [1.808, 7.724, 23.699], [0.131, 9.502, 17.861], [0.233, 6.969, 18.115], [5.373, 4.202, 20.024], [3.567, 1.324, 23.276], [8.818, 4.202, 20.044], [8.979, 9.41, 19.972], [5.334, 1.42, 19.64], [1.819, 2.473, 23.703], [5.314, 7.721, 23.698], [0.093, 1.578, 17.789], [7.457, 2.398, 14.703], [7.061, 6.574, 23.265], [3.37, 9.512, 18.02], [7.059, 5.319, 21.68], [7.053, 0.237, 19.504], [8.814, 9.161, 22.172], [0.068, 1.322, 23.276], [6.973, 1.406, 17.584], [5.309, 9.708, 16.325], [8.799, 3.69, 14.11], [7.07, 2.794, 21.882], [8.809, 7.723, 23.696], [5.314, 6.79, 19.844], [3.567, 4.12, 18.285], [1.812, 9.161, 22.173], [3.561, 8.044, 21.885], [7.158, 4.143, 17.994], [1.98, 9.284, 15.403], [1.813, 5.281, 23.646], [8.817, 2.474, 23.702], [8.747, 1.42, 19.645], [0.062, 6.575, 23.269], [3.361, 1.429, 12.22], [9.943, 5.338, 14.622], [2.151, 3.577, 16.16], [0.07, 4.126, 18.115], [5.318, 2.97, 18.269], [3.457, 1.536, 17.72], [8.36, 2.251, 10.75], [8.855, 3.004, 18.392], [1.857, 6.696, 19.985], [3.974, 3.535, 14.857], [0.038, 0.31, 16.229], [6.285, 6.599, 17.591], [6.102, 5.302, 16.099], [0.653, 5.42, 12.091], [4.702, 5.458, 14.572], [3.49, 7.001, 18.023], [1.669, 1.237, 15.341], [7.47, 10.066, 13.585], [7.136, 9.132, 18.237], [6.602, 0.853, 15.708], [3.506, 0.142, 16.165]]}, "structure_after_r2SCAN": {"cell_angstrom": [10.5, 10.5, 29.0], "elements": "O Si O O O Si Si Si Si O O Si O O O O Si O O O O O O Si O Si O O O O O Si O O O O Si O O Si O O Si O Si Si O O O Si Si Si Si O Si Si O Si O O O Si Si O O O O O O O O O O Hf O O O Hf Hf Hf O O O Hf O O O O Hf Hf Hf Hf O Hf Hf O O O O O Hf Hf O O O Hf Hf Hf O O O O O O O Hf O O O O O O O Hf O O Hf Hf Hf O O Hf O O O O Hf O O O O O O Hf O O O O Sc O Sc Sc O Sc Sc O Sc O O O O O O Zr Zr", "tags": "100111011111110000011000110101110111101010111000010100011101000001110001222211122121211111112122112221212221222211121112211212122111221122112212111111111111111111111", "positions_angstrom": [[5.094, 10.298, 12.114], [4.524, 10.298, 5.96], [1.972, 4.996, 6.506], [3.358, 10.31, 10.13], [2.96, 7.039, 11.967], [3.412, 3.028, 11.418], [3.104, 3.962, 7.077], [8.654, 9.512, 13.849], [6.697, 10.522, 11.791], [0.77, 8.015, 10.708], [8.53, 7.969, 13.428], [1.19, 9.312, 13.683], [1.97, 3.488, 10.782], [7.695, 4.488, 11.116], [4.598, 0.019, 7.598], [3.506, 0.895, 5.297], [0.924, 6.164, 6.972], [7.426, 4.479, 6.354], [9.435, 8.549, 8.67], [8.565, 9.812, 15.446], [6.956, 1.52, 11.245], [1.912, 10.171, 6.902], [0.801, 6.593, 8.541], [9.848, 1.529, 6.305], [10.195, 10.072, 13.512], [0.708, 3.018, 14.611], [3.828, 8.836, 5.736], [1.39, 3.559, 13.249], [4.62, 3.964, 6.41], [8.224, 7.188, 18.785], [4.788, 5.502, 10.507], [10.332, 7.454, 9.51], [3.237, 8.404, 8.255], [7.092, 5.634, 13.86], [5.853, 7.479, 11.882], [9.866, 3.264, 11.626], [3.53, 10.558, 11.738], [7.57, 10.186, 7.554], [9.612, 2.837, 14.507], [2.565, 8.672, 6.781], [2.444, 9.82, 12.738], [9.697, 3.078, 6.711], [8.4, 6.6, 14.304], [7.315, 9.292, 10.902], [6.383, 8.002, 10.458], [2.15, 1.126, 6.18], [9.974, 0.565, 7.618], [9.91, 5.659, 6.588], [6.497, 2.114, 6.941], [4.679, 4.368, 9.438], [7.138, 0.727, 6.37], [0.824, 3.993, 11.786], [8.919, 4.444, 7.06], [8.658, 4.427, 8.678], [4.135, 9.626, 8.883], [8.068, 5.509, 9.912], [5.372, 8.776, 9.465], [1.364, 7.079, 11.919], [6.092, 4.233, 8.556], [0.9, 7.772, 13.316], [2.488, 2.455, 7.076], [8.942, 10.105, 8.436], [6.124, 3.7, 7.012], [1.508, 7.546, 6.298], [8.492, 1.073, 5.525], [7.033, 6.745, 9.611], [8.904, 0.57, 9.737], [9.372, 6.387, 10.229], [3.309, 4.565, 8.542], [6.03, 0.002, 5.424], [0.724, 1.404, 5.448], [4.475, 2.941, 10.201], [3.14, 3.325, 21.302], [4.89, 4.441, 21.583], [-0.357, 5.852, 21.101], [4.883, 5.812, 23.052], [1.4, 4.71, 19.426], [6.54, 6.051, 18.964], [8.515, 8.544, 17.288], [6.642, 1.858, 22.693], [6.64, 0.602, 21.111], [3.963, 1.968, 14.519], [1.389, 0.562, 23.065], [3.148, 6.075, 19.002], [6.637, 8.576, 21.294], [4.842, 9.946, 19.405], [1.355, 9.929, 19.451], [8.069, 7.028, 15.825], [-0.434, 6.056, 18.958], [3.157, 0.869, 19.031], [1.396, 8.567, 17.886], [1.388, 3.5, 17.755], [3.128, 5.852, 21.102], [4.576, 6.086, 12.415], [8.393, 4.44, 21.586], [8.386, 5.815, 23.053], [1.392, 1.981, 19.156], [3.917, 4.048, 12.592], [8.395, 0.563, 23.063], [4.89, 0.563, 23.066], [4.887, 9.693, 21.593], [4.812, 8.638, 17.774], [3.137, 0.601, 21.109], [5.205, 3.656, 15.748], [-0.358, 3.325, 21.304], [3.133, 7.103, 22.687], [1.39, 4.443, 21.59], [-0.402, 0.806, 19.024], [-0.358, 0.603, 21.105], [-0.364, 8.577, 21.297], [4.894, 3.005, 23.112], [1.382, 8.256, 23.116], [-0.28, 9.97, 17.4], [-0.21, 7.448, 17.381], [4.904, 4.728, 19.445], [3.141, 1.856, 22.693], [8.369, 4.744, 19.481], [8.503, 9.93, 19.388], [4.942, 1.901, 19.104], [1.393, 3.005, 23.12], [4.888, 8.253, 23.115], [-0.375, 2.049, 17.238], [7.05, 2.781, 13.904], [6.635, 7.106, 22.682], [3.034, 9.966, 17.52], [6.633, 5.851, 21.097], [6.705, 0.669, 18.917], [8.388, 9.693, 21.589], [-0.358, 1.854, 22.693], [6.754, 1.902, 17.111], [4.958, 10.446, 15.75], [8.362, 4.0, 13.157], [6.644, 3.326, 21.299], [8.383, 8.255, 23.114], [4.866, 7.304, 19.336], [3.173, 4.61, 17.567], [1.386, 9.693, 21.59], [3.135, 8.576, 21.303], [6.741, 4.624, 17.478], [1.58, 9.515, 15.252], [1.387, 5.813, 23.063], [8.391, 3.006, 23.12], [8.357, 1.935, 19.194], [-0.364, 7.107, 22.686], [3.165, 1.581, 12.014], [9.504, 5.482, 13.946], [1.538, 3.913, 15.668], [-0.38, 4.592, 17.591], [4.891, 3.443, 17.842], [3.077, 2.019, 17.2], [8.447, 2.32, 10.337], [8.415, 3.422, 17.87], [1.365, 7.194, 19.326], [3.493, 4.005, 14.697], [-0.392, 0.674, 15.76], [5.795, 6.987, 17.092], [6.04, 5.606, 15.705], [0.776, 5.589, 11.77], [4.379, 5.816, 14.468], [3.066, 7.476, 17.455], [1.243, 1.502, 14.912], [7.485, 10.438, 13.231], [6.713, 9.519, 17.653], [5.887, 1.838, 15.225], [3.065, 0.56, 15.695]]}, "run_times": ["melt and quench of 2 cells with the learned potential PET-MAD, 64 runs (165 atoms): 1,986 to 4,777 s each on 4 vCPUs (AMD EPYC, Intel Xeon).", "r²SCAN relaxation, 128 runs (165 atoms): 116 to 967 s each on 16 vCPUs (AMD EPYC, Intel Xeon).", "HSE06 single point, 4 runs (165 atoms): 430 to 681 s each on 16 vCPUs (AMD EPYC)."]}